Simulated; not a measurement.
{"series": "Knocking O, kicked with any ligands of its own, off bare TiN(100), along the normal, after a modification (1 in the cell, or 1.4 per nm²)", "what_changes": "the modifier, and with it the site", "about": "These values are gathered from the members' own records, and the series may have further members that aren't given here. A pair of members is compared in the methods that have both. The methods disagree on it if two put it in opposite orders, each by more than any stated margin, and it's otherwise too close to tell if one is within that margin. Signs are counted likewise. A percentage is null where the mean size is within the margin. Agreement between methods doesn't show that they're right.", "quantities": [{"quantity": "the least kick that takes it off, in eV", "methods_and_checks": ["Molecular dynamics in r²SCAN in VASP, on few k-points, with each threshold found to within 3%. Where surfaces are compared, each has one site, chosen for its few bonds to the host, and beside a foreign atom if any is. It needn't be the easiest site. A group's atoms all get the same velocity, and the threshold for a recoil of just one of them could be quite different. A sample was searched again in other functionals. Three thresholds in r²SCAN were checked against electron-beam damage. A threshold's largest part is the energy to free an atom, which was checked by 24 elements' cohesive energies, without zero-point or spin–orbit terms. In r²SCAN those are a mean of 0.36 eV (6%) off, and the differences between elements 0.51 eV (25%), of which 94% have the right sign. The three thresholds meet the marks that were set beforehand, and those differences miss theirs, of 20%. Neither check has a surface of this sort, so it's unchecked."], "members": [{"member": "N replaced by 2 O: O from atom 64, with 1 bond to Ti", "r²SCAN": 8.18}, {"member": "N replaced by O: O from atom 63, with 5 bonds to Ti", "r²SCAN": 8.92, "PBEsol": 9.05, "RPBE": 8.14}, {"member": "added O: O from atom 64, with 1 bond to Ti", "note": "Its own record lists doubts.", "r²SCAN": 8.13}]}, {"quantity": "the frozen removal energy, in eV", "methods_and_checks": ["In VASP, on few k-points. The energy to take the kicked atoms far away with every atom frozen, theirs and the slab's, as single points on the r²SCAN structure. The slab and the free atoms are each neutral, and each the lowest that a few starting spins led to. The other methods start from r²SCAN's electronic states, and only rVV10 has long-range dispersion. Nothing relaxes, so it's more than a desorption energy. It can't be measured."], "members": [{"member": "N replaced by 2 O: O from atom 64, with 1 bond to Ti", "r²SCAN": 7.5, "r²SCAN+rVV10": 7.53, "PBEsol": 8.03, "RPBE": 7.36}, {"member": "N replaced by O: O from atom 63, with 5 bonds to Ti", "r²SCAN": 7.98, "r²SCAN+rVV10": 8.1, "PBEsol": 8.3, "RPBE": 7.25}, {"member": "added O: O from atom 64, with 1 bond to Ti", "note": "Its own record lists doubts.", "r²SCAN": 7.63, "r²SCAN+rVV10": 7.7, "PBEsol": 8.01, "RPBE": 7.38}], "agreement": {"margin": 0.1, "all methods": {"on_each_member's_sign": {"agree": 3, "disagree": 0}, "on_each_pair's_order": {"agree": 0, "disagree": 2, "too_close_to_tell": 1}}, "r²SCAN+rVV10 against r²SCAN": {"on_each_member's_sign": {"agree": 3, "disagree": 0}, "on_each_pair's_order": {"agree": 3, "disagree": 0}, "mean_difference": 0.0733, "mean_absolute_difference_as_percent_of_the_mean_size": 1.0, "mean_absolute_difference_in_changes_between_members_as_percent_of_their_mean_size": 18.7}, "PBEsol against r²SCAN": {"on_each_member's_sign": {"agree": 3, "disagree": 0}, "on_each_pair's_order": {"agree": 2, "disagree": 0, "too_close_to_tell": 1}, "mean_difference": 0.41, "mean_absolute_difference_as_percent_of_the_mean_size": 5.3, "mean_absolute_difference_in_changes_between_members_as_percent_of_their_mean_size": 43.7}, "RPBE against r²SCAN": {"on_each_member's_sign": {"agree": 3, "disagree": 0}, "on_each_pair's_order": {"agree": 0, "disagree": 2, "too_close_to_tell": 1}, "mean_difference": -0.373, "mean_absolute_difference_as_percent_of_the_mean_size": 4.8, "mean_absolute_difference_in_changes_between_members_as_percent_of_their_mean_size": 122.9}}}]}